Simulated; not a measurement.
{"formula": "Sc4Bi3Sb", "space_group": "P2/c", "property": "electric field gradients and quadrupole couplings", "method": {"name": "r²SCAN+rVV10", "program": "dft", "known_error": "In our tests on 74 crystals, 83 quadrupole couplings of various elements lay typically 10% from the measured ones, and within 25% four times in five, though small ones can be far off."}, "notes": ["The gradients are for atoms at rest. Vzz is the tensor's principal value of largest size. A coupling is the size of eQVzz/h, for the isotope's tabulated quadrupole moment Q (Stone, IAEA, INDC(NDS)-0833, 2021, and for Bi arXiv:2503.19488). A site's number counts its element's sites in the structure's order. The gradients are calculated with harder PAW data than usual, which can change the gradients at elements other than Bi by about a tenth.", "Spin–orbit coupling is left out, which can move the gradients at and beside Bi and Sb. In our tests it moved some heavy elements' by next to nothing, and Bi's in Bi₂Se₃ by over half."], "caution": "Some of these results are doubtful; see the notes after them.", "values": {"sites": {"Sc1": {"Vzz_1e21_V_per_m2": -0.03}, "Sc2": {"Vzz_1e21_V_per_m2": 0.06, "asymmetry": 0.88, "isotope": "45Sc", "quadrupole_coupling_size_MHz": 0.295, "highest_NQR_line_MHz": 0.058}, "Bi1": {"Vzz_1e21_V_per_m2": -2.96, "asymmetry": 0.05, "Vzz_axis": "towards a neighbouring Sc", "isotope": "209Bi", "quadrupole_coupling_size_MHz": 30.2, "highest_NQR_line_MHz": 5.04}, "Bi2": {"Vzz_1e21_V_per_m2": 3.45, "asymmetry": 0.05, "Vzz_axis": "towards a neighbouring Sc", "isotope": "209Bi", "quadrupole_coupling_size_MHz": 35.3, "highest_NQR_line_MHz": 5.87}, "Bi3": {"Vzz_1e21_V_per_m2": 0.51, "asymmetry": 0.26, "Vzz_axis": "towards a neighbouring Sc", "isotope": "209Bi", "quadrupole_coupling_size_MHz": 5.24, "highest_NQR_line_MHz": 0.868}, "Sb": {"Vzz_1e21_V_per_m2": -0.06, "asymmetry": 1.0, "isotope": "121Sb", "quadrupole_coupling_size_MHz": 0.839, "highest_NQR_line_MHz": 0.222}}}, "structure": {"cell": {"a": 7.294, "b": 8.41, "c": 7.292, "beta": 109.47}, "sites": [["Sc", "4g", 0.2519, 0.1278, 0.0027], ["Sc", "4g", 0.2549, 0.3777, 0.4996], ["Bi", "2e", 0, 0.1251, 0.25], ["Bi", "2e", 0, 0.6249, 0.25], ["Bi", "2f", 0.5, 0.8749, 0.25], ["Sb", "2f", 0.5, 0.3752, 0.25]], "relaxed_in": "r²SCAN+rVV10", "starting_structure": "a calculated one from the Alexandria database"}, "ground_state": {"method": "r²SCAN+rVV10", "program": "dft", "energy_above_hull_meV_per_atom": 7, "magnetic_order": "none"}, "notes_on_the_results": {"notes": ["At Bi3, a coarser mesh of k-points changes the gradient by 14%.", "By Löwdin's projections, Bi1's p orbital along the axis of Vzz holds 1.35 electrons, and the two across it 1.35 each on average; Bi2's p orbital along the axis of Vzz holds 1.35 electrons, and the two across it 1.35 each on average; Bi3's p orbital along the axis of Vzz holds 1.35 electrons, and the two across it 1.35 each on average. These counts move charge from anions to cations, so they compare only between sites with like neighbours, and to about 0.03 electron. In our tests an imbalance of under 0.2 electron followed the gradient poorly.", "At Sc1, Sc2 and Sb, a coarser mesh of k-points may change the gradient by up to a quarter, or by 0.04 × 10²¹ V/m² where it is small.", "At Sc1 the asymmetry comes out as 0.35, and 45Sc's coupling and highest NQR line as 0.174 and 0.037 MHz. Only Vzz is given as a value, and it shows only that the gradient is near zero, since in a metal so small a one may be mostly the k-mesh's noise.", "Where the asymmetry is near 1, Vzz's sign and axis say little."]}, "run_times": {"this_property": ["r²SCAN+rVV10 single point with electric field gradients, 2 runs (16 atoms, 800 eV cutoff): 50 s (210 k-points) and 1.7 min (480 k-points) on 16 vCPUs (AMD EPYC).", "r²SCAN+rVV10 single point (16 atoms, 210 k-points): 36 s on 16 vCPUs (AMD EPYC).", "Together these used 50 vCPU-minutes."]}}